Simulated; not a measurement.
{"formula": "C4H10Sb", "space_group": "P-1", "property": "Bader charges", "method": {"name": "r²SCAN+rVV10, with Bader's analysis of the density", "program": "our DFT code", "known_error": "In our tests on over 100 crystals, our DFT code's and VASP's mean charges of an element differed by 0.01 e in the median, and by about 0.3 e at most, in perchlorates, where our DFT code's match a calculation with all the electrons."}, "notes": ["Sites are numbered by element in the order of the structure's list, and are given only where an element's atoms differ by 0.05 e or more.", "A Bader charge is not an oxidation state: in a salt it's usually smaller, and in an alloy it also counts how the atoms share the space.", "Our own script averages the atoms' charges, and gives any maximum of the density on a bond between two like atoms of a non-metal or metalloid to those atoms.", "The values leave out spin–orbit coupling."], "caution": "The crystal's structure or ground state is in some doubt; see the notes after the results.", "structure": {"cell": {"a": 6.341, "b": 8.704, "c": 11.503, "alpha": 109.9, "beta": 92.09, "gamma": 100.67}, "sites": [["C", "2i", 0.1079, 0.2224, 0.0238], ["C", "2i", 0.1771, 0.6631, 0.4776], ["C", "2i", 0.2168, 0.1522, 0.3416], ["C", "2i", 0.2427, 0.1535, 0.9192], ["C", "2i", 0.2696, 0.8164, 0.4464], ["C", "2i", 0.292, 0.6129, 0.7924], ["C", "2i", 0.3132, 0.5053, 0.8703], ["C", "2i", 0.3384, 0.0275, 0.261], ["Sb", "2i", 0.221, 0.2388, 0.7612], ["Sb", "2i", 0.2341, 0.7668, 0.2471], ["H", "2i", 0.065, 0.8202, 0.0067], ["H", "2i", 0.0036, 0.6202, 0.4492], ["H", "2i", 0.0475, 0.126, 0.3048], ["H", "2i", 0.1421, 0.359, 0.0601], ["H", "2i", 0.1238, 0.598, 0.7575], ["H", "2i", 0.1396, 0.1824, 0.1021], ["H", "2i", 0.1928, 0.9204, 0.4927], ["H", "2i", 0.2009, 0.017, 0.8806], ["H", "2i", 0.2195, 0.1523, 0.4367], ["H", "2i", 0.2164, 0.5335, 0.9486], ["H", "2i", 0.2007, 0.6888, 0.5777], ["H", "2i", 0.2537, 0.5586, 0.4317], ["H", "2i", 0.2882, 0.2796, 0.3473], ["H", "2i", 0.3311, 0.0263, 0.1656], ["H", "2i", 0.3526, 0.7459, 0.8461], ["H", "2i", 0.3835, 0.5808, 0.7118], ["H", "2i", 0.4148, 0.1892, 0.9525], ["H", "2i", 0.4428, 0.8578, 0.4748], ["H", "2i", 0.4808, 0.5246, 0.9074], ["H", "2i", 0.5093, 0.0601, 0.2964]], "relaxed_in": "r²SCAN+rVV10", "starting_structure": "a measured one from the Crystallography Open Database"}, "values": {"mean_charges_e": {"C": -0.18, "Sb": 0.65, "H": 0.01}, "charges_of_unlike_sites_e": {"C1": 0.0, "C2": 0.0, "C3": 0.0, "C4": -0.35, "C5": -0.36, "C6": -0.01, "C7": -0.36, "C8": -0.35}, "mean_basin_volumes_Å3": {"C": 10.4, "Sb": 30.8, "H": 7.1}}, "ground_state": {"method": "r²SCAN+rVV10", "program": "our DFT code", "energy_above_hull_meV_per_atom": 109, "magnetic_order": "none"}, "notes_on_the_results": {"notes": ["The basins leave out 2% of the cell, where the density is under 0.001 electrons per bohr³.", "The remaining notes are on the crystal's structure and ground state.", "Its volume ends 6% smaller than in the measured structure from which it began. The calculation leaves out thermal and zero-point expansion.", "In our tests on crystals of molecules, so narrow a gap in r²SCAN+rVV10 was typically 25 to 40% narrower than HSE06's, which may itself be too narrow."]}, "run_times": {"this_property": ["Our DFT code, r²SCAN+rVV10 single point with Bader charges (60 atoms, 72 k-points): 34 s on 16 vCPUs (AMD EPYC)."]}}